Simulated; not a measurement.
{"formula": "CaZn7O8", "space_group": "P3m1", "property": "relaxed structure and formation energy", "method": {"name": "r²SCAN", "program": "dft", "known_error": "On oxides and halides in our tests, it missed measured formation enthalpies by 0.07 eV per atom and volumes by 1% on average. Its competing phases and elements may have used one too. Put on one zero, their energies agreed within 0.13 meV per atom in nine of ten, but about one magnetic run in fifty ended in another state."}, "notes": ["A learned potential took the relaxation's first steps, and DFT finished it. No distortion of lower symmetry was looked for, except any that an order of spins or orbitals brings, so the crystal may be unstable against one.", "The hull is built from a list of measured and predicted phases of these elements, in the same method. Most of those were relaxed by a learned potential and then loosely by DFT, which in a few left the potential's cell as it was.", "A label such as Zn1 counts that element's sites, in the structure's order.", "The formation energy is relative to fcc Ca, hcp Zn and O₂ molecules.", "Our list of phases has no other structure of this formula, so none was compared.", "The gap of an oxide of Zn, Cd, In or tetravalent Sn in r²SCAN is often half the real one."], "caution": "Some of these results are doubtful; see the notes after them.", "structure": {"cell": {"a": 6.603, "c": 5.249}, "sites": [["Ca", "1a", 0, 0, 0], ["Zn", "1b", "1/3", "2/3", 0.4979], ["Zn", "3d", 0.5001, 0.4999, 0.9969], ["Zn", "3d", 0.8285, 0.1715, 0.5015], ["O", "1a", 0, 0, 0.4311], ["O", "1b", "1/3", "2/3", 0.88], ["O", "3d", 0.4987, 0.5013, 0.3769], ["O", "3d", 0.8196, 0.1804, 0.8735]], "relaxed_in": "r²SCAN", "before_relaxation": {"source": "a calculated one, made by putting other elements into a structure from the Materials Project or the Crystallography Open Database and relaxing it with the learned potential PET-OMat", "space_group": "P3m1", "cell": {"a": 6.685, "c": 5.36}, "sites": [["Ca", "1a", 0, 0, 0], ["Zn", "1b", "1/3", "2/3", 0.4952], ["Zn", "3d", 0.5005, 0.4995, 0.9946], ["Zn", "3d", 0.8289, 0.1711, 0.5], ["O", "1a", 0, 0, 0.4239], ["O", "1b", "1/3", "2/3", 0.8759], ["O", "3d", 0.4989, 0.5011, 0.3723], ["O", "3d", 0.8209, 0.1791, 0.8698]]}}, "values": {"formation_energy_eV_per_atom": -1.795, "energy_above_hull_meV_per_atom": 39, "cohesive_energy_eV_per_atom": 3.99, "band_gap_eV": 1.55, "density_g_per_cm3": 5.24, "volume_Å3_per_atom": 12.39, "magnetic_order": "none", "dimensions_of_bonding": 3, "is_polar": true, "nearest_neighbours_Å": {"Zn–O": 1.94, "Ca–O": 2.17}, "neighbours": {"Ca": "5 O (3 at 2.17, 1 at 2.26 and 1 at 2.99 Å) [distorted CaO₅ trigonal bipyramid]", "Zn1 and Zn3": "4 O at 1.96 to 2.01 Å [ZnO₄ tetrahedron, angles 104 to 113°]", "Zn2": "4 O (2 at 1.94, 1 at 1.99 and 1 at 2.00 Å) [ZnO₄ tetrahedron, angles 102 to 114°]", "O1": "3 Zn at 2.00 Å and 2 Ca at 2.26 and 2.99 Å", "O2 and O3": "4 Zn at 1.99 to 2.01 Å", "O4": "3 Zn (2 at 1.94 and 1 at 1.96 Å) and 1 Ca at 2.17 Å"}, "shortest_distances_of_other_pairs_Å": {"Zn–Zn": 3.21, "Ca–Zn": 3.27}, "lowest_mixture_of_other_formulas": [{"formula": "ZnO", "space_group": "P6_3mc", "share_of_atoms": 0.875, "formation_energy_eV_per_atom": -1.636, "structure_is_from": "the Materials Project"}, {"formula": "CaO", "space_group": "Fm-3m", "share_of_atoms": 0.125, "formation_energy_eV_per_atom": -3.219, "structure_is_from": "the Materials Project"}], "energy_above_that_mixture_meV_per_atom": 39}, "notes_on_the_results": {"notes": ["Through its 5 O, Ca shares edges with 3 Zn, and corners with 2 Ca (Ca–O–Ca 180°) and 9 Zn. Through its 4 O, Zn1 shares corners with 12 Zn (Zn–O–Zn 108 to 112°). Through its 4 O, Zn2 shares corners with 2 Ca and 10 Zn (Zn–O–Zn 108 to 116°). Through its 4 O, Zn3 shares an edge with 1 Ca, and corners with 1 Ca and 10 Zn (Zn–O–Zn 107 to 117°).", "No moments survive from a start with parallel spins.", "Whether the band gap is direct is left open, since the calculated cell is nearly 4 copies of a smaller one, whose bands it folds together."]}, "run_times": {"relaxation_and_ground_state": ["The learned potential PET-MAD, first guess at the structure, which DFT may not use (16 atoms): 9 s on 4 vCPUs (Intel Xeon).", "r²SCAN single point, 2 runs (16 atoms): 15 s (60 k-points, spin-polarised) and 30 s (243 k-points) on 4 vCPUs (Intel Xeon).", "r²SCAN relaxation (16 atoms, 60 k-points, 4 steps): 7 s on 4 vCPUs (AMD EPYC 9R05).", "r²SCAN single point with band energies, 2 runs (16 atoms, 60 k-points): 17 s (bands at 3 k-points) and 26 s (bands at 51 k-points) on 4 vCPUs (Intel Xeon).", "Together these used 6.9 vCPU-minutes."]}}